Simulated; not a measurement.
{"formula": "CoSi3P3", "space_group": "P2_1", "property": "relaxed structure and formation energy", "method": {"name": "r²SCAN", "program": "dft", "known_error": "On compounds other than oxides and halides in our tests, it missed measured formation enthalpies by 0.06 eV per atom and volumes by 1.6% on average. Its competing phases and elements may have used one too. Put on one zero, their energies agreed within 0.13 meV per atom in nine of ten, but about one magnetic run in fifty ended in another state."}, "notes": ["A learned potential took the relaxation's first steps, and DFT finished it. No distortion of lower symmetry was looked for, except any that an order of spins or orbitals brings, so the crystal may be unstable against one.", "The hull is built from a list of measured and predicted phases of these elements, in the same method. Most of those were relaxed by a learned potential and then loosely by DFT, which in a few left the potential's cell as it was.", "In our tests the cohesive energies of 22 transition metals missed by 0.4 eV per atom on average, and a compound carries its elements' errors in proportion.", "A label such as Co1 counts that element's sites, in the structure's order.", "Our list of phases has no other structure of this formula, so none was compared.", "r²SCAN puts the magnetic metals Cr, Fe and Co too low in energy beside many of their compounds, so one that has been made can seem unstable, most of all where that element is among its competing phases. In our tests, the formation energies of CoSb, Co₂P, Zr₂Co, HfCo₂, FeGe, FeSi and Cr₃Si lay about 0.1 to 0.2 eV per atom above measured ones, but those of Pt's alloys with Cr or Fe (CrPt₃, FePt, FePt₃ and Fe₃Pt) lay about as far below.", "The gap in r²SCAN is typically 20 to 30% too narrow, by our tests."], "values": {"formation_energy_eV_per_atom": -0.319, "energy_above_hull_meV_per_atom": 0, "cohesive_energy_eV_per_atom": 4.45, "band_gap_eV": 1.48, "gap_is_direct": false, "least_direct_gap_eV": 1.61, "density_g_per_cm3": 3.65, "volume_Å3_per_atom": 15.35, "magnetic_order": "none", "dimensions_of_bonding": 3, "is_polar": true, "nearest_neighbours_Å": {"Co–Si": 2.19, "Co–P": 2.21, "Si–P": 2.24}, "neighbours": {"Co1": "3 Si (1 at 2.19, 1 at 2.32 and 1 at 2.36 Å) and 3 P (2 at 2.24 and 1 at 2.26 Å)", "Co2": "3 P (1 at 2.21, 1 at 2.30 and 1 at 2.32 Å) and 3 Si at 2.24 Å", "Si1": "4 P (1 at 2.24, 1 at 2.25 and 2 at 2.28 Å) [SiP₄ tetrahedron, angles 103 to 120°]", "Si2": "2 P at 2.28 and 2.39 Å and 2 Co at 2.32 and 2.36 Å [1 more P at 3.14 Å]", "Si3, Si4, Si5 and Si6": "1 Co at 2.19 to 2.24 Å and 3 P at 2.26 to 2.35 Å [SiP₃, with angles of 89 to 112°]", "P1, P2, P3 and P4": "1 Co at 2.21 to 2.26 Å and 3 Si at 2.24 to 2.35 Å", "P5": "2 Si at 2.26 and 2.28 Å and 2 Co at 2.30 and 2.32 Å", "P6": "4 Si (2 at 2.27, 1 at 2.32 and 1 at 2.39 Å)"}, "shortest_distances_of_other_pairs_Å": {"Si–Si": 2.94}, "lowest_mixture_of_other_formulas": [{"formula": "SiP", "space_group": "Cmc2_1", "share_of_atoms": 0.514, "formation_energy_eV_per_atom": -0.182, "structure_is_from": "the Materials Project"}, {"formula": "CoSi2", "space_group": "Fm-3m", "share_of_atoms": 0.257, "formation_energy_eV_per_atom": -0.401, "structure_is_from": "the Materials Project"}, {"formula": "CoP3", "space_group": "Im-3", "share_of_atoms": 0.229, "formation_energy_eV_per_atom": -0.511, "structure_is_from": "the Materials Project"}], "energy_above_that_mixture_meV_per_atom": -6}, "measured": ["Measured: band gap 1.46 eV (powder, diffuse reflectance).", "Measured: smallest direct gap 1.63 eV (powder, diffuse reflectance)."], "structure": {"cell": {"a": 5.903, "b": 5.712, "c": 12.747, "beta": 90.1}, "sites": [["Co", "2a", 0.0078, 0, 0.3784], ["Co", "2a", 0.4811, 0.0689, 0.8852], ["Si", "2a", 0.0634, 0.5364, 0.9276], ["Si", "2a", 0.0792, 0.369, 0.4542], ["Si", "2a", 0.1734, 0.5051, 0.1805], ["Si", "2a", 0.3613, 0.9503, 0.4272], ["Si", "2a", 0.3723, 0.9707, 0.7227], ["Si", "2a", 0.473, 0.9375, 0.1717], ["P", "2a", 0.0252, 0.1264, 0.6739], ["P", "2a", 0.124, 0.1423, 0.9264], ["P", "2a", 0.1315, 0.1107, 0.2196], ["P", "2a", 0.3463, 0.5778, 0.6797], ["P", "2a", 0.4134, 0.6973, 0.9506], ["P", "2a", 0.4391, 0.5527, 0.4277]], "relaxed_in": "r²SCAN", "before_relaxation": {"source": "a calculated one from the Materials Project", "space_group": "P2_1", "cell": {"a": 5.945, "b": 5.739, "c": 12.734, "beta": 90.12}, "sites": [["Co", "2a", 0.0067, 0, 0.3786], ["Co", "2a", 0.482, 0.0688, 0.8859], ["Si", "2a", 0.0645, 0.537, 0.9274], ["Si", "2a", 0.078, 0.368, 0.4539], ["Si", "2a", 0.1732, 0.5053, 0.1804], ["Si", "2a", 0.3609, 0.9504, 0.4272], ["Si", "2a", 0.3726, 0.9708, 0.7227], ["Si", "2a", 0.4725, 0.9373, 0.1717], ["P", "2a", 0.0254, 0.1268, 0.6737], ["P", "2a", 0.1251, 0.1423, 0.9261], ["P", "2a", 0.1313, 0.1103, 0.2197], ["P", "2a", 0.3461, 0.5774, 0.6796], ["P", "2a", 0.4147, 0.6981, 0.9502], ["P", "2a", 0.4378, 0.5525, 0.4275]]}}, "notes_on_the_results": {"notes": ["Through its 3 P, Co1 shares corners with 9 Si. Through its 3 P, Co2 shares corners with 2 Co (Co–P–Co 125°) and 7 Si. Through its 2 to 4 P, each Si shares corners with 1 to 5 Co and 5 to 8 Si (Si–P–Si 85 to 118°).", "The formation energy is relative to ferromagnetic fcc Co (lower in r²SCAN than its usual form), diamond Si and black P (measured enthalpies usually start from red P or else from white P, which lies higher).", "The relaxed crystal is itself among the listed phases, one from the Materials Project, and the Materials Project or the COD lists a sample in its space group.", "No moments survive from a start with parallel spins.", "The band gap is indirect, from a point near k = (0.42, 0, −0.08) to a point near k = (0.4, 0.47, −0.04). The least direct gap lies at the zone-boundary point k = (0.5, 0, −0.5). Here k is in the reciprocal axes of the conventional cell."]}, "run_times": {"relaxation_and_ground_state": ["The learned potential PET-OMat, first guess at the structure, which DFT may not use (28 atoms): 9 s on 4 vCPUs (AMD EPYC).", "r²SCAN single point, 2 runs (28 atoms): 15 s (24 k-points, spin-polarised) and 19 s (100 k-points) on 16 vCPUs (AMD EPYC).", "r²SCAN relaxation (28 atoms, 24 k-points, 6 steps): 9 s on 16 vCPUs (AMD EPYC).", "r²SCAN single point with band energies, 4 runs (28 atoms, 24 k-points): from 16 s (bands at 30 k-points) to 33 s (bands at 94 k-points) on 16 vCPUs (AMD EPYC), summing to 93 s.", "Together these used 37 vCPU-minutes."]}}